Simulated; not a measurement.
{"formula": "ZrMnIr", "space_group": "Imma", "property": "magnetic moments under pressure", "method": {"name": "r²SCAN, from cells of slightly less and more volume with the shape and atoms relaxed, at 0 K", "program": "dft", "known_error": "In our tests of r²SCAN on three strongly magnetic metals, the net moment's fall with pressure was within 12% of the measured one in two of them, but three times too small in YFe₂, and in 29 crystals whose d ln m/d ln V was 1 or more, another meta-GGA found no magnetic order in half, and typically differed by a factor of two in the rest."}, "notes": ["r²SCAN can give V, Cr or Mn moments that are too large, or that the real metal lacks, and may then make it far too soft. In one test, on ten metals in which a third or more of the atoms were of those elements and had at least 1 μB, three bulk moduli were 24 to 43% below the measured ones, and the rest within 18%.", "The values leave out spin–orbit coupling.", "The remaining notes are on the crystal's structure and ground state.", "r²SCAN can give a metal moments that are too large, or that the real one lacks, and can choose the wrong order.", "r²SCAN's large moments on Mn made several metals' volumes over 5% too large in our tests."], "caution": "The crystal's structure or ground state is in some doubt; see the notes after the results.", "structure": {"cell": {"a": 5.029, "b": 5.391, "c": 7.217}, "sites": [["Zr", "4e", 0, 0.25, 0.6259], ["Mn", "4c", 0.25, 0.25, 0.25], ["Ir", "4a", 0, 0, 0]], "relaxed_in": "r²SCAN", "starting_structure": "a calculated one from the Alexandria database"}, "values": {"log_moment_slope_with_log_volume": 1.1, "hydrostatic_bulk_modulus_GPa": 179}, "ground_state": {"method": "r²SCAN", "program": "dft", "energy_above_hull_meV_per_atom": 0, "magnetic_order": "antiferromagnetic"}, "notes_on_the_results": {"notes": ["With 2% less and more volume (steps of 0.02 in ln V), and the shape and atoms relaxed, in the same magnetic order, the pressure changes by +3.74 and −3.43 GPa, which is a bulk modulus of 179 GPa. Each 1% of volume changes a by 0.39%, b by 0.31% and c by 0.30%.", "The integral of the spin density's size, which is 1.31 μB per atom, changes by −2.23% when squeezed and by +2.16% when stretched, so d ln m/d ln V is 1.10.", "The remaining notes are on the crystal's structure and ground state.", "In its magnetic order, a distortion shifts atoms by up to 0.03 Å, which is averaged out in the structure that is given."]}, "run_times": {"this_property": ["r²SCAN relaxation in a fixed cell, 6 runs (24 atoms, 240 k-points, spin-polarised): from 40 s (1 step) to 2.4 min (5 steps) on 16 vCPUs (AMD EPYC), summing to 9.8 min."]}}